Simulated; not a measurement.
{"formula": "Cs2LiIr(CN)6", "space_group": "Fm-3m", "property": "electric field gradients and quadrupole couplings", "method": {"name": "r²SCAN", "program": "dft", "known_error": "In our tests on 74 crystals, 83 quadrupole couplings of various elements lay typically 10% from the measured ones, and within 25% four times in five, though small ones can be far off."}, "notes": ["The gradients are for atoms at rest. Vzz is the tensor's principal value of largest size. A coupling is the size of eQVzz/h, for the isotope's tabulated quadrupole moment Q (Stone, IAEA, INDC(NDS)-0833, 2021).", "Spin–orbit coupling is left out, which can move the gradients at and beside Ir. In our tests it moved some heavy elements' by next to nothing, and Bi's in Bi₂Se₃ by over half.", "The remaining notes are on the crystal's structure and ground state.", "The gap in r²SCAN is typically 20 to 30% too narrow, by our tests.", "With spin–orbit coupling a gap in r²SCAN is usually too narrow, so it needn't be nearer the real one than the gap without."], "structure": {"cell": {"a": 10.719}, "sites": [["Cs", "8c", 0.25, 0.25, 0.25], ["Li", "4a", 0, 0, 0], ["Ir", "4b", 0.5, 0.5, 0.5], ["C", "24e", 0.3127, 0, 0], ["N", "24e", 0.2043, 0, 0]], "relaxed_in": "r²SCAN", "starting_structure": "a measured one from the Crystallography Open Database"}, "values": {"sites": {"Cs": {"Vzz_1e21_V_per_m2": 0.0}, "Li": {"Vzz_1e21_V_per_m2": 0.0}, "Ir": {"Vzz_1e21_V_per_m2": 0.0}, "C": {"Vzz_1e21_V_per_m2": -5.23, "asymmetry": 0.0}, "N": {"Vzz_1e21_V_per_m2": -8.04, "asymmetry": 0.0, "Vzz_axis": "along ⟨100⟩ (towards a neighbouring C)", "isotope": "14N", "quadrupole_coupling_size_MHz": 3.97, "highest_NQR_line_MHz": 2.98}}}, "ground_state": {"method": "r²SCAN", "program": "dft", "energy_above_hull_meV_per_atom": 14, "magnetic_order": "none"}, "notes_on_the_results": {"notes": ["Among the atoms of N, Vzz lies along 3 different directions.", "By Löwdin's projections, N's p orbital along the axis of Vzz holds 1.48 electrons, and the two across it 1.15 each on average. These counts move charge from anions to cations, so they compare only between sites with like neighbours, and to about 0.03 electron. In our tests such counts followed large changes of a gradient, but not always those of about 10%."]}, "run_times": {"this_property": ["r²SCAN single point with electric field gradients (16 atoms, 5×5×5 k-mesh): 6 s on 4 vCPUs (AMD EPYC).", "r²SCAN single point (16 atoms, 5×5×5 k-mesh): 7 s on 4 vCPUs (AMD EPYC).", "Together these used 52 vCPU-seconds."]}}